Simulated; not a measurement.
{"formula": "GaSi2Te6", "space_group": "C2/c", "property": "relaxed structure and formation energy", "method": {"name": "r²SCAN+rVV10", "program": "dft"}, "notes": ["The values with spin–orbit coupling rest on a further run, with no atom moved. All the others leave it out.", "The hull is built from a list of measured and predicted phases of these elements, in the same method. Most of those were relaxed by a learned potential and then loosely by DFT, which in a few left the potential's cell as it was.", "The states at the Fermi level are averaged over about 0.1 eV.", "A label such as Te1 counts that element's sites, in the structure's order.", "The formation energy is relative to α-Ga, diamond Si and trigonal Te.", "Our list of phases has no other structure of this formula, so none was compared."], "structure": {"cell": {"a": 13.672, "b": 14.539, "c": 6.529, "beta": 115.57}, "sites": [["Ga", "4e", 0, 0.1977, 0.25], ["Si", "8f", 0.2075, 0.4212, 0.3312], ["Te", "8f", 0.0976, 0.0867, 0.607], ["Te", "8f", 0.1346, 0.2746, 0.1154], ["Te", "8f", 0.1423, 0.4256, 0.6364]], "relaxed_in": "r²SCAN+rVV10", "before_relaxation": {"source": "a calculated one from the Alexandria database", "space_group": "C2/c", "cell": {"a": 13.788, "b": 14.828, "c": 6.711, "beta": 114.83}, "sites": [["Ga", "4e", 0, 0.2013, 0.25], ["Si", "8f", 0.2128, 0.423, 0.3433], ["Te", "8f", 0.0929, 0.0888, 0.5981], ["Te", "8f", 0.138, 0.28, 0.1255], ["Te", "8f", 0.1494, 0.4263, 0.648]]}}, "values": {"formation_energy_eV_per_atom": -0.07, "energy_above_hull_meV_per_atom": 97, "cohesive_energy_eV_per_atom": 3.15, "band_gap_eV": 0.0, "states_at_fermi_level_per_eV_per_atom": 0.44, "unenhanced_sommerfeld_coefficient_mJ_per_K2_per_mol_of_atoms": 1.05, "density_g_per_cm3": 5.06, "volume_Å3_per_atom": 32.52, "magnetic_order": "none", "formation_energy_with_spin_orbit_eV_per_atom": -0.068, "band_gap_with_spin_orbit_eV": 0.0, "states_at_fermi_level_with_spin_orbit_per_eV_per_atom": 0.47, "dimensions_of_bonding": 3, "is_polar": false, "nearest_neighbours_Å": {"Si–Te": 2.51, "Ga–Te": 2.61}, "neighbours": {"Ga": "4 Te (2 at 2.61 and 2 at 2.67 Å) [GaTe₄ tetrahedron, angles 97 to 129°]", "Si": "4 Te (2 at 2.51, 1 at 2.52 and 1 at 2.53 Å) [SiTe₄ tetrahedron, angles 101 to 126°]", "Te1": "1 Si at 2.52 Å and 1 Ga at 2.67 Å (Si–Te–Ga 105°)", "Te2": "1 Si at 2.51 Å and 1 Ga at 2.61 Å (Si–Te–Ga 110°)", "Te3": "2 Si at 2.51 and 2.53 Å (105° apart)"}, "shortest_distances_of_other_pairs_Å": {"Si–Si": 3.99}, "lowest_mixture_of_other_formulas": [{"formula": "Ga2Te5", "space_group": "I4/m", "share_of_atoms": 0.389, "formation_energy_eV_per_atom": -0.288, "structure_is_from": "the Materials Project"}, {"formula": "SiTe2", "space_group": "P2_1/c", "share_of_atoms": 0.333, "formation_energy_eV_per_atom": -0.082, "structure_is_by_analogy": true}, {"formula": "Si2Te3", "space_group": "P1", "share_of_atoms": 0.278, "formation_energy_eV_per_atom": -0.097, "structure_is_from": "our own calculations"}], "energy_above_that_mixture_meV_per_atom": 97}, "notes_on_the_results": {"notes": ["DFT reaches this structure both by itself and after a learned potential has taken the relaxation's first steps. No distortion of lower symmetry was looked for, except any that an order of spins or orbitals brings, so the crystal may be unstable against one.", "Through its 4 Te, Ga shares corners with 4 Si. Through its 4 Te, Si shares corners with 2 Ga and 2 Si (Si–Te–Si 105°).", "No lower state came from starting with parallel or opposed spins. The first, coarse run had moments, which died in the relaxation."], "on_the_method": {"known_error": "On compounds with a large volume per atom in our tests, it missed measured formation enthalpies by 0.06 eV per atom and volumes by 1.7% on average. Its competing phases and elements may have used any of our builds. Put on one zero, their energies agreed within 0.13 meV per atom in nine of ten, but about one magnetic run in fifty ended in another state."}}, "run_times": {"relaxation_and_ground_state": ["The learned potential PET-MAD, first guess at the structure, which DFT may not use (18 atoms): 12 s on 4 vCPUs (AMD EPYC).", "r²SCAN+rVV10 single point, 13 runs: from 10 s (18 atoms, 18 k-points, spin-polarised) to 42 s (36 atoms, 36 k-points, spin-polarised, light settings) on 16 vCPUs, summing to 4.1 min.", "r²SCAN+rVV10 relaxation, 3 runs (18 atoms): from 21 s (32 k-points, 8 steps) to 57 s (75 k-points, spin-polarised, 7 steps) on 16 vCPUs (AMD EPYC), summing to 1.9 min.", "r²SCAN+rVV10 single point with band energies (18 atoms, 80 k-points, bands at 110 k-points): 32 s on 16 vCPUs (Intel Xeon).", "r²SCAN+rVV10 single point with density of states (18 atoms, 36 k-points, 288-point k-mesh for the density of states): 22 s on 16 vCPUs (AMD EPYC).", "r²SCAN+rVV10+SOC single point with density of states (18 atoms, 36 k-points, 288-point k-mesh for the density of states): 43 s on 16 vCPUs (AMD EPYC).", "Together these used 2.0 vCPU-hours."]}}